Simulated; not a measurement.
{"formula": "BaSeS2", "space_group": "P-42_1m", "property": "lattice thermal conductivity", "of": {"temperature_K": 600}, "method": {"name": "the phonons' Boltzmann equation with three-phonon, four-phonon and isotope scattering, and wave-like tunnelling between branches, on forces from r²SCAN+rVV10", "program": "The DFT code, phono3py 4.13 and FourPhonon 1.3, with our own scripts for the force constants", "known_error": "In our test of r²SCAN near 300 K on 7 crystals with such strongly damped phonons, it was typically a factor of 1.4 from the measured value, and mostly too low."}, "notes": ["The crystal is taken as perfectly ordered, and any mixing of its elements on one kind of site, as in a solid solution, would usually lower the conductivity, and greatly if their masses differ widely.", "The conductivity is a mean over directions, for the perfect lattice as it is at 0 K, whether or not that survives to this temperature.", "The force constants were fitted to the forces in 140 randomly displaced supercells, with Born charges found by perturbation theory with r²SCAN.", "The strongest bonds set the cubic forces' share, which says little of a loosely held atom.", "The carriers' medians are weighted by the heat that each mode carries, and that of the free path needn't be the product of the other two. These medians follow whichever modes still carry the heat, so more scattering can raise them.", "Branches are counted from the lowest at each wavevector.", "The phonons' mesh has 1,377 wavevectors, and a listed mode's share of the heat is that of all its equivalent wavevectors together. The modes nearest Γ also stand for the longer waves that the mesh misses, so their shares, and those of the lowest frequencies, depend on the mesh.", "Tunnelling between branches is in the conductivity, and is left out of the shares of the heat and of the medians.", "Wavevectors q are in the reciprocal axes of the conventional cell.", "The remaining notes are on the crystal's structure and ground state.", "The gap in r²SCAN+rVV10 is typically 20 to 30% too narrow, by our tests."], "caution": "Some of these results are doubtful; see the notes after them.", "structure": {"cell": {"a": 7.051, "c": 4.088}, "sites": [["Ba", "2a", 0, 0, 0], ["Se", "2c", 0, 0.5, 0.1783], ["S", "4e", 0.1855, 0.6855, 0.4838]], "relaxed_in": "r²SCAN+rVV10", "starting_structure": "a calculated one from the Open Quantum Materials Database"}, "values": {"conductivity_W_per_m_K": 1.1, "conductivity_by_axis_W_per_m_K": {"a": 1.1, "b": 1.1, "c": 1.0}, "isotopically_pure_conductivity_W_per_m_K": 1.1, "conductivity_in_100_nm_grains_W_per_m_K": 0.84, "conductivity_by_axis_within_one_100_nm_grain_W_per_m_K": {"a": 0.85, "b": 0.85, "c": 0.83}, "frequency_below_which_heat_is_carried_in_100_nm_grains_cm-1": {"50%": 49, "90%": 93}, "percent_of_heat_by_the_lowest_three_branches_in_100_nm_grains": 73, "lattice_thermal_diffusivity_mm2_per_s": 0.67, "isochoric_heat_capacity_MJ_per_m3_K": 1.6, "heat_carriers": {"median_free_path_nm": 14, "median_speed_km_per_s": 2.2, "median_lifetime_ps": 5.1, "percent_of_heat_capacity_that_carries_half_the_heat": 0.65}, "frequency_below_which_heat_is_carried_cm-1": {"50%": 41, "90%": 85}, "percent_of_heat_by_frequency_cm-1": {"0 to 20": 21, "20 to 40": 27, "40 to 60": 25, "60 to 80": 15, "80 to 100": 7, "100 to 120": 3, "over 120": 2}, "percent_of_heat_by_branch": {"1": 24, "2": 22, "3": 33, "4": 6, "5": 5, "6": 2, "7 to 24": 9}, "modes_that_carry_the_most_heat": [{"branch": 3, "at": "q = (1/9, 0, 0)", "equivalent_wavevectors": 4, "frequency_cm-1": 21, "speed_km_per_s": 3.9, "lifetime_ps": 42, "percent_of_heat": 7.6}, {"branch": 1, "at": "q = (1/9, 0, 1/17)", "equivalent_wavevectors": 8, "frequency_cm-1": 16, "speed_km_per_s": 2.2, "lifetime_ps": 55, "percent_of_heat": 5.2}, {"branch": 3, "at": "q = (0, 0, 1/17)", "equivalent_wavevectors": 2, "frequency_cm-1": 19, "speed_km_per_s": 3.9, "lifetime_ps": 49, "percent_of_heat": 3.7}, {"branch": 2, "at": "q = (1/9, 0, 0)", "equivalent_wavevectors": 4, "frequency_cm-1": 15, "speed_km_per_s": 2.8, "lifetime_ps": 35, "percent_of_heat": 3.3}, {"branch": 3, "at": "q = (1/9, 1/9, 0)", "equivalent_wavevectors": 4, "frequency_cm-1": 33, "speed_km_per_s": 4.3, "lifetime_ps": 12, "percent_of_heat": 2.1}, {"branch": 2, "at": "q = (1/9, 0, 1/17)", "equivalent_wavevectors": 8, "frequency_cm-1": 19, "speed_km_per_s": 2.6, "lifetime_ps": 15, "percent_of_heat": 2.0}, {"branch": 3, "at": "q = (1/9, 0, 1/17)", "equivalent_wavevectors": 8, "frequency_cm-1": 29, "speed_km_per_s": 3.9, "lifetime_ps": 6.4, "percent_of_heat": 1.9}, {"branch": 3, "at": "q = (2/9, 1/9, 0)", "equivalent_wavevectors": 8, "frequency_cm-1": 49, "speed_km_per_s": 3.9, "lifetime_ps": 7.6, "percent_of_heat": 1.8}], "heat_capacity_weighted_anharmonic_linewidth_percent_of_frequency": 6.1, "cubic_forces_at_classical_thermal_displacements_percent_of_harmonic": 29, "four_phonon_percent_of_heat_carrying_phonons_scattering": 12, "tunnelling_percent_of_conductivity": 10}, "ground_state": {"method": "r²SCAN+rVV10", "program": "dft", "energy_above_hull_meV_per_atom": 0, "magnetic_order": "none"}, "notes_on_the_results": {"notes": ["The conductivity would be 13% higher without four-phonon scattering, and 1% lower in the relaxation-time approximation.", "Our own correction for the longest sound waves, which phono3py's mesh samples poorly, gives 12% of the conductivity.", "The grains' walls are taken to scatter every phonon. The conductivity in grains includes 0.11 W/(m K) of tunnelling, which was calculated again with the walls' scattering added to the modes' widths. The values by axis within one grain include tunnelling.", "Tunnelling isn't calculated again for the mean values without four-phonon scattering and with one isotope of each element, but is held at 0.11 W/(m K).", "By the fitted force constants, the lowest optical mode at Γ is 73 cm⁻¹, moving the atoms mostly along c, with 99% of its kinetic energy on Ba; and the lowest mode of the waves that double the cell, at M, is 47 cm⁻¹, moving the atoms mostly perpendicular to c, with 88% of its kinetic energy on Ba and 12% on S. A mode can be low because its atoms are heavy, so these shares needn't show which atom is held most loosely.", "At 600 K its phonons are strongly damped. Heat then also shifts their frequencies, which is left out, and can change the value by a third or more.", "A separate calculation of its harmonic spectrum, by frozen waves, found no imaginary mode at its own wavevectors."]}, "run_times": {"this_property": ["Drawing of randomly displaced supercells: 1 s on 4 vCPUs (AMD EPYC).", "r²SCAN+rVV10 single point, 108 runs: from 6 s (32 atoms, 2×2×2 k-mesh) to 27 s (40 atoms, 3×3×3 k-mesh) on 16 vCPUs (AMD EPYC), summing to 18 min.", "r²SCAN+rVV10 single point, 36 runs: from 12 s (24 atoms, 2×2×2 k-mesh) to 19 s (40 atoms, 4 k-points) on 4 vCPUs (AMD EPYC), summing to 9.1 min.", "r²SCAN DFPT permittivity and Born charges with their ground state (8 atoms, 72 k-points, further k-points of its own for the field's response): 41 s on 4 vCPUs (AMD EPYC).", "phono3py and FourPhonon, phonon Boltzmann transport with three-phonon scattering and randomly sampled four-phonon processes, after a fit of force constants to given forces (8 atoms, 1,377 three-phonon q-points): 3.5 min on 16 vCPUs (Intel Xeon).", "Together these used 6.3 vCPU-hours."]}}